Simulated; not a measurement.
{"formula": "NaCuInCl6", "space_group": "C2", "property": "relaxed structure and formation energy", "method": {"name": "r²SCAN+rVV10", "program": "dft"}, "notes": ["A learned potential took the relaxation's first steps, and DFT finished it. No distortion of lower symmetry was looked for, except any that an order of spins or orbitals brings, so the crystal may be unstable against one.", "The hull is built from a list of measured and predicted phases of these elements, in the same method. Most of those were relaxed by a learned potential and then loosely by DFT, which in a few left the potential's cell as it was.", "In our tests the cohesive energies of 22 transition metals missed by 0.4 eV per atom on average, and a compound carries its elements' errors in proportion.", "A label such as Cl1 counts that element's sites, in the structure's order.", "The formation energy is relative to bcc Na, fcc Cu, fcc In and Cl₂ molecules.", "Our list of phases has no other structure of this formula, so none was compared.", "Its gap is called direct or indirect in the zone of the magnetic cell, which is twice as large as the crystal's primitive cell and folds its bands.", "Without a U, the gap in r²SCAN+rVV10 of a compound with moments on an open d shell can be several times too narrow.", "r²SCAN+rVV10 can choose the wrong magnetic order, or give one to a crystal that really has none."], "caution": "Some of these results are doubtful; see the notes after them.", "values": {"formation_energy_eV_per_atom": -1.377, "energy_above_hull_meV_per_atom": 19, "cohesive_energy_eV_per_atom": 3.13, "band_gap_eV": 0.9, "gap_is_direct": true, "least_direct_gap_eV": 0.9, "density_g_per_cm3": 3.25, "volume_Å3_per_atom": 23.51, "magnetic_order": "antiferromagnetic", "kind_of_order_is_decided_in_this_method": false, "net_moment_μB_per_formula_unit": 0.0, "dimensions_of_bonding": 3, "is_polar": true, "nearest_neighbours_Å": {"Cu–Cl": 2.32, "In–Cl": 2.45, "Na–Cl": 2.75}, "neighbours": {"Na": "6 Cl (2 at 2.75, 2 at 2.82 and 2 at 2.83 Å) [NaCl₆ octahedron, angles 84 to 98°]", "Cu": "6 Cl (4 at 2.32 and 2 at 2.71 Å) [CuCl₆ octahedron, uneven bonds, angles 85 to 95°]", "In": "6 Cl (2 at 2.45, 2 at 2.55 and 2 at 2.59 Å) [InCl₆ octahedron, angles 79 to 100°]", "Cl1": "1 Cu at 2.32 Å, 1 In at 2.55 Å and 1 Na at 2.83 Å", "Cl2": "1 Cu at 2.32 Å, 1 In at 2.59 Å and 1 Na at 2.82 Å", "Cl3": "1 In at 2.45 Å, 1 Cu at 2.71 Å and 1 Na at 2.75 Å"}, "shortest_distances_of_other_pairs_Å": {"Cu–In": 3.64}, "lowest_mixture_of_other_formulas": [{"formula": "Na3InCl6", "space_group": "P-31c", "share_of_atoms": 0.37, "formation_energy_eV_per_atom": -1.877, "structure_is_from": "the Materials Project"}, {"formula": "CuCl2", "space_group": "C2/m", "share_of_atoms": 0.333, "formation_energy_eV_per_atom": -0.804, "structure_is_from": "the Materials Project"}, {"formula": "InCl3", "space_group": "C2/m", "share_of_atoms": 0.296, "formation_energy_eV_per_atom": -1.461, "structure_is_by_analogy": true}], "energy_above_that_mixture_meV_per_atom": 19}, "structure": {"cell": {"a": 6.59, "b": 10.591, "c": 6.075, "beta": 93.54}, "sites": [["Na", "2a", 0, 0, 0], ["Cu", "2b", 0, 0.3263, 0.5], ["In", "2b", 0, 0.6696, 0.5], ["Cl", "4c", 0.134, 0.4837, 0.732], ["Cl", "4c", 0.172, 0.1741, 0.7127], ["Cl", "4c", 0.1772, 0.8174, 0.7548]], "relaxed_in": "r²SCAN+rVV10", "before_relaxation": {"source": "a calculated one from the Alexandria database", "space_group": "P312", "cell": {"a": 6.448, "c": 6.282}, "sites": [["Na", "1a", 0, 0, 0], ["Cu", "1d", "1/3", "2/3", 0.5], ["In", "1f", "2/3", "1/3", 0.5], ["Cl", "6l", 0.0109, 0.3681, 0.2736]]}}, "notes_on_the_results": {"notes": ["The crystal's relaxation began in space group P312 with 9 atoms in the primitive cell, and didn't keep that symmetry.", "Through its 6 Cl, Na shares corners with 6 Cu and 6 In. Through its 6 Cl, Cu shares edges with 3 In, and corners with 6 Na. Through its 6 Cl, In shares edges with 3 Cu, and corners with 6 Na.", "The magnetic order is undecided, since the lowest states are too close to rank with confidence.", "The gap depends on the order: in r²SCAN+rVV10 and on the same k-points, another state, with a net moment of 1.0 μB per formula unit, has a gap that is 0.07 eV narrower."], "on_the_method": {"known_error": "On compounds with a large volume per atom in our tests, it missed measured formation enthalpies by 0.06 eV per atom and volumes by 1.7% on average. Its competing phases and elements may have used any of our builds. Put on one zero, their energies agreed within 0.13 meV per atom in nine of ten, but about one magnetic run in fifty ended in another state."}}, "run_times": {"relaxation_and_ground_state": ["The learned potential PET-MAD, first guess at the structure, which DFT may not use (9 atoms): 17 s on 4 vCPUs (AMD EPYC).", "r²SCAN+rVV10 single point, 7 runs (9 atoms): from 12 s (150 k-points, light settings) to 27 s (96 k-points, spin-polarised, light settings) on 4 vCPUs (Intel Xeon), summing to 2.4 min.", "r²SCAN+rVV10 single point, 8 runs (spin-polarised): from 12 s (18 atoms, 75 k-points, light settings) to 49 s (18 atoms, 90 k-points) on 16 vCPUs, summing to 3.4 min.", "r²SCAN+rVV10 relaxation, 4 runs (spin-polarised): from 16 s (18 atoms, 45 k-points, 7 steps) to 67 s (18 atoms, 90 k-points, 8 steps) on 16 vCPUs, summing to 2.0 min.", "r²SCAN+rVV10 single point with band energies, 3 runs (18 atoms, 90 k-points, spin-polarised): from 26 s (bands at 36 k-points) to 91 s (bands at 122 k-points) on 16 vCPUs, summing to 2.8 min.", "Together these used 2.4 vCPU-hours."]}}